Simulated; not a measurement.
{"formula": "MgFe4Pt5", "space_group": "P4/mmm", "property": "magnetocrystalline anisotropy and orbital moments", "method": {"name": "r²SCAN with spin–orbit coupling, in the projected form, by second variation, summed by tetrahedra", "program": "dft", "known_error": "On 20 ferromagnetic metals in our tests, given their measured structures and orders, it had the measured easy direction for 16 and the anisotropy constant within a factor of two for 10, but another order can reverse its sign. r²SCAN has no unique form for spins that can tilt. On 60 random magnets with small cells, in the DFT code but with smearing, older PAW data and coarser k-meshes, the spin–orbit part in its multicollinear form, which we trust less, differed from the projected form's by a median of 21%, and had the other sign for 6. In the projected form, second variation came within 10% of self-consistent runs for 56 of the 58 of those that had both."}, "notes": ["The anisotropy field is 2K/M, the magnetic hardness is √(K/μ₀M²), and the bound on the energy product is for a coercivity as large as that field.", "With so heavy an element, second variation can be a third off a self-consistent result.", "The anisotropy is for 0 K, and includes the dipolar energy. We haven't tested the orbital moments against measurements.", "An element's sites are numbered as they come in the structure.", "The remaining notes are on the crystal's structure and ground state.", "r²SCAN puts the magnetic metals Cr, Fe and Co too low in energy beside many of their compounds, so one that has been made can seem unstable, most of all where that element is among its competing phases.", "r²SCAN can give a metal moments that are too large, or that the real one lacks, and can choose the wrong order."], "structure": {"cell": {"a": 2.774, "c": 18.451}, "sites": [["Mg", "1a", 0, 0, 0], ["Fe", "2g", 0, 0, 0.2025], ["Fe", "2g", 0, 0, 0.4007], ["Pt", "1d", 0.5, 0.5, 0.5], ["Pt", "2h", 0.5, 0.5, 0.1049], ["Pt", "2h", 0.5, 0.5, 0.3013]], "relaxed_in": "r²SCAN", "starting_structure": "a calculated one from the Alexandria database"}, "values": {"anisotropy_constant_MJ_per_m3": 3.89, "anisotropy_energy_meV_per_magnetic_atom": 0.86, "easy_axis": "c", "direction_is_clear_of_the_k_point_error": true, "anisotropy_field_T": 8.2, "magnetic_hardness_parameter": 1.86, "bound_on_the_energy_product_kJ_per_m3": 281, "spin_magnetisation_T": 1.19, "orbital_moments_μB": {"spins along c": {"Fe1": 0.068, "Fe2": 0.067, "Pt1": 0.085, "Pt2": 0.048, "Pt3": 0.086}, "spins along a": {"Fe1": 0.054, "Fe2": 0.073, "Pt1": 0.089, "Pt2": 0.048, "Pt3": 0.09}}}, "ground_state": {"method": "r²SCAN", "program": "dft", "energy_above_hull_meV_per_atom": 22, "magnetic_order": "ferromagnetic"}, "notes_on_the_results": {"notes": ["Spin–orbit coupling is added to the collinear state by second variation. In r²SCAN the spin moments within atomic spheres are Fe1 3.32, Fe2 3.32, Pt1 0.44, Pt2 0.21, Pt3 0.44 μB. The magnetic atoms are taken to be those of Fe1 and Fe2.", "The easy axis is c. Spins at right angles to it, along a, cost 0.86 meV per magnetic atom more, so K = 3.89 MJ/m³, to within about 0.25 from the k-points and how they are summed.", "In meV per magnetic atom, the energy along a less that along c is made of +0.92 from spin–orbit coupling in second variation with smearing, +0.01 from removing the smearing and −0.07 from the dipolar fields between the atoms (without a sample's shape). Half the change in each element's spin–orbit energy is Mg +0.00, Fe −0.25, Pt +1.13. That splits what two elements cause together equally between them, and would add up to the first part if second order were exact.", "Orbital moments are means over a site's atoms, projected on orthogonalised (Löwdin) atomic orbitals, in second variation, and positive where parallel to the atom's spin.", "The dipolar part is summed over the spin density of the run without spin–orbit coupling. It leaves out each atom's field on itself, taking an atom to be all the points that lie nearest to it.", "In its projected form, r²SCAN sees the spin density only along the direction that is being tested, so a tilt of the spins away from that direction has no exchange field.", "The finest k-mesh has 9,126 points. The directions' energies are summed on it by tetrahedra, which have no smearing but converge more slowly with the k-mesh. The density, the spin and orbital moments and the elements' shares have a Gaussian smearing of 0.1 eV. The PAW data and the cutoff, of 627 eV, are the defaults of the DFT code."]}, "run_times": {"this_property": ["r²SCAN single point (10 atoms, 338 k-points, spin-polarised): 80 s on 4 vCPUs (Intel Xeon).", "NumPy and SciPy, dipolar sum over the spin density: 12 s on 4 vCPUs (Intel Xeon).", "r²SCAN single point with force-theorem magnetic anisotropy, continued from the converged state, 3 runs (10 atoms, 338 k-points, spin-polarised): from 3.4 min to 26 min (9,126-point k-mesh for the non-self-consistent bands) on 4 vCPUs (Intel Xeon), summing to 40 min.", "Together these used 2.8 vCPU-hours."]}}